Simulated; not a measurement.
{"formula": "LaCuOS", "space_group": "P4/nmm", "property": "refractive index and optical absorption", "method": {"name": "r²SCAN by independent particles, moved to HSE06's gap, without excitons, local fields, phonons or spin–orbit coupling", "program": "dft", "known_error": "In our tests on 54 crystals with direct gaps over 1.2 eV, it missed the refractive index measured below the gap by 3% on average, while Abbe numbers were about a quarter too high, and absorption near the edge was often only half the measured."}, "notes": ["r²SCAN misplaces the f levels of La, so the transitions from or to them are unreliable.", "The onsets share the error of HSE06's gap. In our tests on 80 compounds of Cu or Ag, HSE06 missed the measured gap by 0.35 eV on average, and was usually too narrow.", "The remaining notes are on the crystal's structure and ground state.", "r²SCAN puts Cu's and Ag's filled d levels too high, so such a compound's gap is typically 0.6 to 1.1 eV too narrow, and can close."], "values": {"refractive_index_at_long_wavelengths": 2.47, "electronic_permittivity": 6.09, "refractive_index_at_589_nm": 2.6, "refractive_index_at_589_nm_by_polarisation": {"across c": 2.65, "along c": 2.5}, "birefringence_at_long_wavelengths": 0.105, "birefringence_at_589_nm": 0.142, "abbe_number": 14, "onset_of_direct_absorption_at_1_per_μm_eV": 3.01, "onset_above_band_gap_eV": 0.12, "onset_of_direct_absorption_at_10_per_μm_eV": 3.57, "direct_absorption_at_589_nm_per_μm": 0, "efficiency_of_an_ideal_solar_cell_0.5_μm_thick_by_direct_absorption_percent": 4.5}, "structure": {"origin_choice": 2, "cell": {"a": 3.98, "c": 8.535}, "sites": [["La", "2c", 0.25, 0.25, 0.3515], ["Cu", "2a", 0.75, 0.25, 0], ["O", "2b", 0.75, 0.25, 0.5], ["S", "2c", 0.25, 0.25, 0.8418]], "relaxed_in": "r²SCAN", "starting_structure": "a measured one from the Crystallography Open Database"}, "ground_state": {"method": "r²SCAN", "program": "dft", "energy_above_hull_meV_per_atom": 0, "magnetic_order": "none"}, "notes_on_the_results": {"notes": ["Every transition is moved up by 0.96 eV, which makes the least direct gap 2.89 eV, as in HSE06. That is also its band gap.", "The transition across r²SCAN's least direct gap, at Γ, is forbidden or nearly so: its Kane energy 2|p|²/m is under 0.01 eV. The first transition at that point whose mean Kane energy is 1 eV or more lies 0.40 eV higher.", "Some polarisation reaches 1 per μm at 2.99 eV, and at 3.59 eV all of them do, a spread of 0.60 eV. By axis, it is first reached at 2.99 eV across c and 3.59 eV along c.", "Up to 10 eV, the mean ε₂, smoothed, has peaks of 7.5 at 4.6 eV and 11 at 8.0 eV.", "Sunlight (AM1.5G) offers 2.5 mA/cm² above the band gap of 2.89 eV, of which a film 500 nm thick on a mirror, with no reflection at its front, absorbs 1.9. With only the radiative loss of a perfect absorber with that gap, a film's efficiency would be 4.5%."]}, "run_times": {"this_property": ["HSE06 single point (8 atoms, 64 k-points): 19 s on 16 vCPUs (AMD EPYC).", "r²SCAN single point with independent-particle optics, 2 runs (8 atoms, 128 k-points): 14 s (1 k-point for the optics, 37 empty bands) and 40 s (52 empty bands) on 4 vCPUs.", "Together these used 8.7 vCPU-minutes."]}}